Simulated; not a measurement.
{"formula": "Co2Zn2Ge", "space_group": "P-3m1", "property": "relaxed structure and formation energy", "method": {"name": "r²SCAN", "program": "dft", "known_error": "On magnetic metals in our tests, it missed measured formation enthalpies by 0.08 eV per atom and volumes by 2% on average. Its competing phases and elements may have used any of our builds. Put on one zero, their energies agreed within 0.13 meV per atom in nine of ten, but about one magnetic run in fifty ended in another state."}, "notes": ["A learned potential took the relaxation's first steps, and DFT finished it. No distortion of lower symmetry was looked for, except any that an order of spins or orbitals brings, so the crystal may be unstable against one.", "The hull is built from a list of measured and predicted phases of these elements, in the same method. Most of those were relaxed by a learned potential and then loosely by DFT, which in a few left the potential's cell as it was.", "In our tests the cohesive energies of 22 transition metals missed by 0.4 eV per atom on average, and a compound carries its elements' errors in proportion.", "The states at the Fermi level are averaged over about 0.1 eV.", "The formation energy is relative to ferromagnetic fcc Co (lower in r²SCAN than its usual form), hcp Zn and diamond Ge.", "Our list of phases has no other structure of this formula, so none was compared.", "r²SCAN puts the magnetic metals Cr, Fe and Co too low in energy beside many of their compounds, so one that has been made can seem unstable, most of all where that element is among its competing phases. In our tests, the formation energies of CoSb, Co₂P, Zr₂Co, HfCo₂, FeGe, FeSi and Cr₃Si lay about 0.1 to 0.2 eV per atom above measured ones, but those of Pt's alloys with Cr or Fe (CrPt₃, FePt, FePt₃ and Fe₃Pt) lay about as far below.", "r²SCAN can give a metal moments that are too large, or that the real one lacks, and can choose the wrong order."], "caution": "Some of these results are doubtful; see the notes after them.", "structure": {"cell": {"a": 3.958, "c": 4.985}, "sites": [["Co", "2d", "1/3", "2/3", 0.1205], ["Zn", "2d", "1/3", "2/3", 0.6208], ["Ge", "1a", 0, 0, 0]], "relaxed_in": "r²SCAN", "before_relaxation": {"source": "a calculated one from the Alexandria database", "space_group": "P-3m1", "cell": {"a": 3.981, "c": 5.019}, "sites": [["Co", "2d", "1/3", "2/3", 0.1204], ["Zn", "2d", "1/3", "2/3", 0.6201], ["Ge", "1a", 0, 0, 0]]}}, "values": {"formation_energy_eV_per_atom": 0.037, "energy_above_hull_meV_per_atom": 120, "cohesive_energy_eV_per_atom": 3.22, "band_gap_eV": 0.0, "states_at_fermi_level_per_eV_per_atom": 0.68, "unenhanced_sommerfeld_coefficient_mJ_per_K2_per_mol_of_atoms": 1.59, "density_g_per_cm3": 7.89, "volume_Å3_per_atom": 13.52, "magnetic_order": "antiferromagnetic", "kind_of_order_is_decided_in_this_method": true, "net_moment_μB_per_formula_unit": 0.0, "dimensions_of_bonding": 3, "is_polar": false, "nearest_neighbours_Å": {"Co–Ge": 2.36, "Co–Zn": 2.49}, "neighbours": {"Co": "3 Ge at 2.36 Å, 5 Zn (2 at 2.49 and 3 at 2.62 Å) and 3 Co at 2.58 Å", "Zn": "5 Co (2 at 2.49 and 3 at 2.62 Å), 3 Zn at 2.58 Å and 3 Ge at 2.97 Å", "Ge": "6 Co at 2.36 Å and 6 Zn at 2.97 Å"}, "shortest_distances_of_other_pairs_Å": {"Ge–Ge": 3.96}, "lowest_mixture_of_other_formulas": [{"formula": "Co2Zn3", "space_group": "P4_132", "share_of_atoms": 0.438, "formation_energy_eV_per_atom": -0.069, "structure_is_from": "our own calculations"}, {"formula": "CoGe", "space_group": "Pnma", "share_of_atoms": 0.4, "formation_energy_eV_per_atom": -0.104, "structure_is_by_analogy": true}, {"formula": "Co2Zn11", "space_group": "I-43m", "share_of_atoms": 0.163, "formation_energy_eV_per_atom": -0.065, "structure_is_from": "the Materials Project"}], "energy_above_that_mixture_meV_per_atom": 120}, "notes_on_the_results": {"notes": ["In its magnetic order, a distortion strains the crystal by up to 1.7% and shifts atoms by up to 0.03 Å, which is averaged out in the structure that is given."]}, "run_times": {"relaxation_and_ground_state": ["The learned potential PET-OMat, first guess at the structure, which DFT may not use (5 atoms): 13 s on 4 vCPUs (AMD EPYC).", "r²SCAN single point, 13 runs: from 4 s (5 atoms, 486 k-points, light settings) to 25 s (5 atoms, 525 k-points, spin-polarised, light settings) on 4 vCPUs, summing to 1.9 min.", "r²SCAN single point, 7 runs (spin-polarised): from 7 s (10 atoms, 432 k-points, light settings) to 46 s (20 atoms, 480 k-points) on 16 vCPUs, summing to 3.0 min.", "r²SCAN relaxation, 6 runs (spin-polarised): from 6 s (5 atoms, 800 k-points, 5 steps) to 67 s (20 atoms, 144 k-points, 6 steps) on 16 vCPUs, summing to 2.3 min.", "r²SCAN single point with band energies (10 atoms, 960 k-points, bands at 452 k-points, spin-polarised): 25 s on 16 vCPUs (AMD EPYC).", "Together these used 99 vCPU-minutes."]}}